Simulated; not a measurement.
{"property": "hyperfine couplings of a paramagnetic defect, as ESR and ENDOR would see them", "host": "3C-SiC", "formula": "SiC", "defect": "Al on a site of Si next to B on a site of C", "symbol": "Al_Si–B_C", "charge": -1, "spin_S": "1/2", "method": "Every coupling is calculated by DFT, and not measured, in the plane-wave PAW program VASP 6.6.1 (a patched build), with the tensors as in Szász, Hornos, Marsman and Gali (Phys. Rev. B 88, 075202). Each is under its method's name: the screened hybrid HSE06; DD-PBE0, an unscreened hybrid with a share of 1/ε∞ = 0.153 of exact exchange (with ε∞ from r²SCAN in our DFT code); the meta-GGA r²SCAN; or the GGA PBEsol. With less exact exchange a trapped carrier tends to spread further. The cell has 216 sites, on r²SCAN's lattice from our DFT code, with the Γ point alone, a cutoff of 400 eV and the PAW files Al_GW, B, C and Si_GW. The starting structure and the spin came from an earlier search over sites, shapes and spins, in r²SCAN and HSE06 in our DFT code. HSE06 relaxed it at that spin, aiming at forces under 0.05 eV/Å. Each method was then made self-consistent at that one structure and spin, from HSE06's orbitals. The contact term includes VASP's perturbative term for the core's polarisation at B and C, which VASP finds with a GGA's potential in every method. It leaves out the frozen core's polarisation at Al and Si. The calculation is scalar-relativistic, with no spin–orbit coupling, and so has no g shift and no orbital term. It has no vibrations either. Nuclear spins, moments and abundances are from EasySpin's table, after Stone (IAEA INDC(NDS)-0658 and 0650).", "lab_check": "For nuclei other than transition-metal guests' own, the method passed its check against 73 measured couplings of 45 centres: HSE06's median error in a coupling's size was 7%, with 65 within 30%. DD-PBE0's was 7%, r²SCAN's 10% and PBEsol's 19%. HSE06's median error in 16 measured quadrupole couplings' sizes was 8%, and 58 of 71 centres had the point group of their source's model. Signs weren't checked, and many of the measured values were read from abstracts or from others' tables. Another 8 measured centres have no finished calculation.", "known_error": "In tests in HSE06 on a few centres, the largest coupling of the atom with the most spin changed by up to 7% in a cell twice as large (5 centres, in SiC, AlN, Si₃N₄ and HfO₂), by up to 3% with a higher cutoff and finer grids (9 centres), and by under 1% when relaxed further (10). In the first two of those tests, weaker couplings changed by up to 11% and 6%. All of those were at the Γ point. For five more centres in smaller cells of InGaZnO₄, In₂O₃ and ZnO, three of them at a mean-value point, the higher cutoff and finer grids changed none by over 4%. In narrower gaps the spin reaches further, and the errors are larger: for Se⁺ in Si, in PBEsol, 512 sites on a mesh changed the nearest Si's coupling by about 20%, and a weaker one by over a factor of two. Each PAW file was tested on a few small radicals or free ions, against all-electron X2C in PySCF in the same functional, with the coupling's operator by our own code. Each isotope below has VASP's error in a for the worst test with s-like spin, and for the worst with pure p or d spin, whose a comes from polarisation alone, where there was such a test. Those errors are percentages of the all-electron HSE06 value, and a positive one lies on the side away from zero. With p or d spin, much of r²SCAN's and PBEsol's difference from HSE06 in a is this error in the core's treatment, so b and the atoms' spins compare the functionals more fairly. The field gradients weren't tested in that way. Quadrupole couplings of B, Zn, Ga, Ge and In may be somewhat off. Searching 61 defects again, with three times the random moves, found a lower state at 7 of their 183 stable charges (4%).", "definitions": "Couplings are for H = S·A·I, with the state's whole spin S, and include the sign of the isotope's magnetic moment. The isotropic part a is the contact term. The axial part b is half of the dipolar principal value of largest size, so an axial tensor has a + 2b along its axis and a − b across it. At g = 2, 28.0 MHz splits a line by 1 mT. Vzz is the electric field gradient's principal value of largest size, and η is |Vxx − Vyy|/|Vzz|. In the methods other than HSE06, b and Vzz are from the principal values whose axes lie nearest to HSE06's. An atom's spin is the net spin, in electrons, of all the space that is nearer to it than to any other atom, so a vacancy's is shared among its neighbours. The parts by angular momentum are those within its PAW sphere, which misses much of a diffuse orbital and can take in some of a neighbour's. Places are in Å from the defect's middle. They and the axes are in the Cartesian frame of the primitive cell below. A small v is a vacancy.", "notes": ["The quadrupole coupling of Al may be somewhat too small, through its PAW file.", "No mesh was run in this host to show the one k-point's error. In most centres in 4H-SiC a mesh moves some shell's coupling by over a tenth in PBEsol, so some here are probably as rough."], "structure_in_HSE06": {"in_words": "One B lies on a 4-fold site of C, with 3 Si at 1.91 Å and 1 Al at 2.13 Å. One Al lies on a 4-fold site of Si, with 3 C at 1.96 Å and 1 B at 2.13 Å. Those two atoms are 2.13 Å apart.", "atoms_as_element_x_y_z_spin": ["B 0.61 -0.61 -0.61 0.48", "Al -0.61 0.61 0.61 0.15", "Si 1.64 -1.64 0.63 0.02", "Si 1.64 0.63 -1.64 0.02", "Si -0.63 -1.64 -1.64 0.02", "C -1.71 -0.59 1.71 0.04", "C -1.71 1.71 -0.59 0.04", "C 0.59 1.71 1.71 0.04"]}, "spin_on_all_atoms_by_element": {"HSE06": {"Al": 0.15, "B": 0.48, "C": 0.29, "Si": 0.08}, "DD-PBE0": {"Al": 0.14, "B": 0.46, "C": 0.31, "Si": 0.09}, "r²SCAN": {"Al": 0.14, "B": 0.47, "C": 0.31, "Si": 0.07}, "PBEsol": {"Al": 0.13, "B": 0.41, "C": 0.35, "Si": 0.1}}, "isotopes": {"²⁷Al": {"I": "5/2", "γ/2π_MHz/T": 11.103, "Q_barn": 0.1466, "natural_abundance_percent": 100.0, "tests_on_radicals": {"with s-like spin": {"all_electron_a_in_HSE06_MHz": 640, "VASP's_error_percent": {"HSE06": -1, "r²SCAN": -5, "PBEsol": 0}}, "with pure p spin": {"all_electron_a_in_HSE06_MHz": -118, "VASP's_error_percent": {"HSE06": 4, "r²SCAN": 11, "PBEsol": -4}}, "VASP's_error_in_b_in_HSE06_percent": 0}}, "¹¹B": {"I": "3/2", "γ/2π_MHz/T": 13.663, "Q_barn": 0.04059, "natural_abundance_percent": 80.1, "tests_on_radicals": {"with s-like spin": {"all_electron_a_in_HSE06_MHz": 375, "VASP's_error_percent": {"HSE06": 1, "r²SCAN": 2, "PBEsol": 4}}, "with pure p spin": {"all_electron_a_in_HSE06_MHz": -22.0, "VASP's_error_percent": {"HSE06": 99, "r²SCAN": -81, "PBEsol": 5}}, "VASP's_error_in_b_in_HSE06_percent": 2}}, "¹³C": {"I": "1/2", "γ/2π_MHz/T": 10.708, "natural_abundance_percent": 1.07, "tests_on_radicals": {"with s-like spin": {"all_electron_a_in_HSE06_MHz": 288, "VASP's_error_percent": {"HSE06": 1, "r²SCAN": 9, "PBEsol": 5}}, "with pure p spin": {"all_electron_a_in_HSE06_MHz": 83.2, "VASP's_error_percent": {"HSE06": 5, "r²SCAN": 40, "PBEsol": 19}}, "VASP's_error_in_b_in_HSE06_percent": 3}}, "²⁹Si": {"I": "1/2", "γ/2π_MHz/T": -8.465, "natural_abundance_percent": 4.6832, "tests_on_radicals": {"with s-like spin": {"all_electron_a_in_HSE06_MHz": -416, "VASP's_error_percent": {"HSE06": 1, "r²SCAN": -5, "PBEsol": 2}}, "with pure p spin": {"all_electron_a_in_HSE06_MHz": -145, "VASP's_error_percent": {"HSE06": 3, "r²SCAN": -15, "PBEsol": 8}}, "VASP's_error_in_b_in_HSE06_percent": -1}}}, "about_the_shells": "No symmetry was imposed on the runs. The approximate point group has those of the crystal's operations that keep the nearby atoms within 0.07 Å (0.2 Å in a flexible network, if its bonds match), and the main spins and their couplings within 15%, in HSE06 or on a mesh if one was run. Spins and tensors are averaged over it, since the supercell and its k-point often have less symmetry than the defect. Where they split like nuclei by more than that, the group found is too low. A shell is the nuclei of one element that lie about as far from the defect's middle and whose principal values match within about 5% of the largest, by symmetry or by chance. Its values are their mean, and its place, neighbours and axis are those of one of them. Only the defect's own atoms, those with the most spin and the most strongly coupled are given, and none that lies nearly as close to the defect's image in the next cell. The values are for one frozen structure, whose spin can be gathered on fewer atoms than ESR finds. A real centre that hops or tunnels between like distortions shows their average, and one on another of the host's sites may differ.", "approximate_point_group": "C3v", "shells": [{"nucleus": "²⁷Al", "count": 1, "role": "the defect's own", "place_Å": "-0.61 0.61 0.61", "from_the_nearest_atom_with_the_most_spin_Å": 2.13, "neighbours": "3 C at 1.96 Å and 1 B at 2.13 Å", "spin_on_each_atom": {"HSE06": 0.15, "DD-PBE0": 0.145, "r²SCAN": 0.145, "PBEsol": 0.13}, "spin_in_its_sphere_in_HSE06": {"s": 0.01, "p": 0.07, "d": 0.015}, "isotropic_a_MHz": {"DD-PBE0": 70.0, "r²SCAN": 84.4}, "axial_b_MHz": {"HSE06": 29.0, "DD-PBE0": 28.2, "r²SCAN": 28.2, "PBEsol": 25.2}, "principal_values_in_HSE06_MHz": [134, 47.3, 47.3], "axis_of_b_in_HSE06": "0.58 -0.58 -0.58", "quadrupole_coupling_eQVzz/h_MHz": {"HSE06": 11.2, "DD-PBE0": 10.8, "r²SCAN": 10.5, "PBEsol": 9.48}, "η_in_HSE06": 0.0}, {"nucleus": "¹¹B", "count": 1, "role": "the defect's own and the one with the most spin in HSE06", "place_Å": "0.61 -0.61 -0.61", "neighbours": "3 Si at 1.91 Å and 1 Al at 2.13 Å", "spin_on_each_atom": {"HSE06": 0.476, "DD-PBE0": 0.461, "r²SCAN": 0.469, "PBEsol": 0.413}, "spin_in_its_sphere_in_HSE06": {"s": 0.015, "p": 0.253}, "isotropic_a_MHz": {"r²SCAN": 43.1}, "core's_part_of_a_in_HSE06_MHz": -40.9, "axial_b_MHz": {"HSE06": 31.4, "DD-PBE0": 30.6, "r²SCAN": 31.9, "PBEsol": 26.9}, "principal_values_in_HSE06_MHz": [82.8, -11.3, -11.3], "axis_of_b_in_HSE06": "0.58 -0.58 -0.58", "quadrupole_coupling_eQVzz/h_MHz": {"HSE06": 2.35, "DD-PBE0": 2.29, "r²SCAN": 2.26, "PBEsol": 2.07}, "η_in_HSE06": 0.0}, {"nucleus": "¹³C", "count": 3, "place_Å": "2.72 -2.72 -0.52", "from_the_nearest_atom_with_the_most_spin_Å": 2.98, "neighbours": "4 Si at 1.87 to 1.91 Å", "spin_on_each_atom": {"HSE06": 0.044, "DD-PBE0": 0.045, "r²SCAN": 0.046, "PBEsol": 0.048}, "spin_in_its_sphere_in_HSE06": {"s": 0.003, "p": 0.025}, "isotropic_a_MHz": {"DD-PBE0": 17.1, "r²SCAN": 21.3}, "core's_part_of_a_in_HSE06_MHz": -4.84, "axial_b_MHz": {"HSE06": 4.7, "DD-PBE0": 4.82, "r²SCAN": 4.99, "PBEsol": 5.02}, "principal_values_in_HSE06_MHz": [27.7, 13.7, 13.5], "axis_of_b_in_HSE06": "-0.67 0.67 0.31"}, {"nucleus": "²⁹Si", "count": 3, "place_Å": "1.64 -1.64 0.63", "from_the_nearest_atom_with_the_most_spin_Å": 1.91, "neighbours": "3 C at 1.89 to 1.91 Å and 1 B at 1.91 Å", "spin_on_each_atom": {"HSE06": 0.016, "DD-PBE0": 0.017, "r²SCAN": 0.013, "PBEsol": 0.019}, "spin_in_its_sphere_in_HSE06": {"s": -0.002, "p": -0.002, "d": 0.01}, "isotropic_a_MHz": {"DD-PBE0": 18.1, "r²SCAN": 19.0}, "axial_b_MHz": {"HSE06": -1.78, "DD-PBE0": -1.67, "r²SCAN": -1.57, "PBEsol": -1.43}, "principal_values_in_HSE06_MHz": [22.8, 20.4, 16.3], "axis_of_b_in_HSE06": "0.37 -0.37 0.85"}, {"nucleus": "¹³C", "count": 3, "place_Å": "-1.71 -0.59 1.71", "from_the_nearest_atom_with_the_most_spin_Å": 3.29, "neighbours": "3 Si at 1.85 to 1.86 Å and 1 Al at 1.96 Å", "spin_on_each_atom": {"HSE06": 0.036, "DD-PBE0": 0.037, "r²SCAN": 0.037, "PBEsol": 0.039}, "spin_in_its_sphere_in_HSE06": {"s": 0.002, "p": 0.02}, "isotropic_a_MHz": {"DD-PBE0": 11.1}, "core's_part_of_a_in_HSE06_MHz": -3.97, "axial_b_MHz": {"HSE06": 4.0, "DD-PBE0": 4.08, "r²SCAN": 4.21, "PBEsol": 4.16}, "principal_values_in_HSE06_MHz": [20.1, 8.18, 8.06], "axis_of_b_in_HSE06": "-0.71 -0.03 0.71"}, {"nucleus": "²⁹Si", "count": 3, "place_Å": "-2.75 0.55 2.75", "from_the_nearest_atom_with_the_most_spin_Å": 4.89, "neighbours": "4 C at 1.86 to 1.90 Å", "spin_on_each_atom": {"HSE06": 0.007, "DD-PBE0": 0.007, "r²SCAN": 0.007, "PBEsol": 0.008}, "spin_in_its_sphere_in_HSE06": {"s": 0.001, "p": 0.003, "d": 0.002}, "isotropic_a_MHz": {"DD-PBE0": -6.4, "r²SCAN": -6.79}, "axial_b_MHz": {"HSE06": -1.35, "DD-PBE0": -1.4, "r²SCAN": -1.41, "PBEsol": -1.51}, "principal_values_in_HSE06_MHz": [-9.0, -5.05, -4.85], "axis_of_b_in_HSE06": "-0.53 0.66 0.53"}, {"nucleus": "²⁹Si", "count": 3, "place_Å": "3.80 -3.80 0.57", "from_the_nearest_atom_with_the_most_spin_Å": 4.66, "neighbours": "4 C at 1.87 to 1.89 Å", "spin_on_each_atom": {"HSE06": 0.006, "DD-PBE0": 0.006, "r²SCAN": 0.006, "PBEsol": 0.007}, "spin_in_its_sphere_in_HSE06": {"s": 0.001, "p": 0.003, "d": 0.001}, "isotropic_a_MHz": {"r²SCAN": -5.73}, "axial_b_MHz": {"HSE06": -1.16, "DD-PBE0": -1.18, "r²SCAN": -1.23, "PBEsol": -1.18}, "principal_values_in_HSE06_MHz": [-7.34, -3.97, -3.73], "axis_of_b_in_HSE06": "0.53 -0.53 0.67"}, {"nucleus": "¹³C", "count": 3, "place_Å": "-3.85 3.85 -0.52", "from_the_nearest_atom_with_the_most_spin_Å": 6.31, "neighbours": "4 Si at 1.88 to 1.89 Å", "spin_on_each_atom": {"HSE06": 0.007, "DD-PBE0": 0.008, "r²SCAN": 0.008, "PBEsol": 0.009}, "spin_in_its_sphere_in_HSE06": {"s": 0.001, "p": 0.004}, "isotropic_a_MHz": {"DD-PBE0": 2.84, "r²SCAN": 3.64}, "core's_part_of_a_in_HSE06_MHz": -0.84, "axial_b_MHz": {"HSE06": 0.85, "DD-PBE0": 0.9, "r²SCAN": 0.94, "PBEsol": 1.06}, "principal_values_in_HSE06_MHz": [4.61, 2.09, 2.04], "axis_of_b_in_HSE06": "0.69 -0.69 0.21"}], "agreement_between_methods": {"about": "Each is against HSE06. The overlap is 1 − Σ|s − s′|/Σ(|s| + |s′|) over all atoms, and is 1 where their spins are the same. The counts and the mean are over the shells above that have a principal value of 5 MHz or more in HSE06, and the mean is of the changes' sizes, in the principal value whose axis lies nearest to that of HSE06's largest.", "DD-PBE0": {"overlap_of_the_atoms'_spins": 0.98, "shells_with_the_same_sign_of_a": "7 of 7", "same_strongest_shell": true, "mean_change_in_the_largest_principal_value_percent": 4}, "r²SCAN": {"overlap_of_the_atoms'_spins": 0.98, "shells_with_the_same_sign_of_a": "7 of 7", "same_strongest_shell": true, "mean_change_in_the_largest_principal_value_percent": 12}, "PBEsol": {"overlap_of_the_atoms'_spins": 0.92, "shells_with_the_same_sign_of_a": "7 of 7", "same_strongest_shell": true, "mean_change_in_the_largest_principal_value_percent": 14}}, "host_crystal": {"space_group": "F-43m", "primitive_cell_Å": ["2.1783 -2.1783 0.0000", "-2.1783 0.0000 -2.1783", "2.1783 2.1783 0.0000"], "supercell_matrix": [[-3, 0, 3], [-3, 0, -3], [-3, -6, -3]], "nearest_image_Å": 13.1}, "run_times": ["a rough start in PBEsol or PBEsol+U, an HSE06 relaxation, and the couplings in HSE06 and then in the three other methods, in VASP (216 atoms): 3,854 s on 16 vCPUs (Intel Xeon)."]}